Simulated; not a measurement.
{"formula": "InGa3N4", "space_group": "P3m1", "property": "electric field gradients and quadrupole couplings", "method": {"name": "r²SCAN", "program": "dft", "known_error": "In our tests on 74 crystals, 83 quadrupole couplings of various elements lay typically 10% from the measured ones, and within 25% four times in five, though small ones can be far off."}, "notes": ["The gradients are for atoms at rest. Vzz is the tensor's principal value of largest size. A coupling is the size of eQVzz/h, for the isotope's tabulated quadrupole moment Q (Stone, IAEA, INDC(NDS)-0833, 2021). A site's number counts its element's sites in the structure's order.", "Spin–orbit coupling is left out, which can move the gradients at and beside In. In our tests it moved some heavy elements' by next to nothing, and Bi's in Bi₂Se₃ by over half."], "values": {"sites": {"In": {"Vzz_1e21_V_per_m2": 3.33, "asymmetry": 0.0, "isotope": "115In", "quadrupole_coupling_size_MHz": 62.1, "highest_NQR_line_MHz": 10.3}, "Ga1": {"Vzz_1e21_V_per_m2": -1.37, "asymmetry": 0.0, "Vzz_axis": "along c (towards a neighbouring N)", "isotope": "69Ga", "quadrupole_coupling_size_MHz": 5.65, "highest_NQR_line_MHz": 2.83}, "Ga2": {"Vzz_1e21_V_per_m2": -1.59, "asymmetry": 0.0, "Vzz_axis": "along c (towards a neighbouring N)", "isotope": "69Ga", "quadrupole_coupling_size_MHz": 6.57, "highest_NQR_line_MHz": 3.29}, "Ga3": {"Vzz_1e21_V_per_m2": -0.75, "asymmetry": 0.0, "Vzz_axis": "along c (towards a neighbouring N)", "isotope": "69Ga", "quadrupole_coupling_size_MHz": 3.08, "highest_NQR_line_MHz": 1.54}, "N1": {"Vzz_1e21_V_per_m2": -0.013, "asymmetry": 0.0, "isotope": "14N", "quadrupole_coupling_size_MHz": 0.0066, "highest_NQR_line_MHz": 0.005}, "N2": {"Vzz_1e21_V_per_m2": -0.52, "asymmetry": 0.0, "isotope": "14N", "quadrupole_coupling_size_MHz": 0.257, "highest_NQR_line_MHz": 0.193}, "N3": {"Vzz_1e21_V_per_m2": -0.49, "asymmetry": 0.0, "isotope": "14N", "quadrupole_coupling_size_MHz": 0.244, "highest_NQR_line_MHz": 0.183}, "N4": {"Vzz_1e21_V_per_m2": 2.5, "asymmetry": 0.0, "isotope": "14N", "quadrupole_coupling_size_MHz": 1.24, "highest_NQR_line_MHz": 0.928}}}, "structure": {"cell": {"a": 3.267, "c": 10.718}, "sites": [["In", "1a", 0, 0, 0], ["Ga", "1a", 0, 0, 0.4997], ["Ga", "1b", "1/3", "2/3", 0.2605], ["Ga", "1b", "1/3", "2/3", 0.7387], ["N", "1a", 0, 0, 0.2031], ["N", "1a", 0, 0, 0.6814], ["N", "1b", "1/3", "2/3", 0.4422], ["N", "1b", "1/3", "2/3", 0.9181]], "relaxed_in": "r²SCAN", "starting_structure": "a calculated one from the Alexandria database"}, "ground_state": {"method": "r²SCAN", "program": "dft", "energy_above_hull_meV_per_atom": 64, "magnetic_order": "none"}, "notes_on_the_results": {"notes": ["By Löwdin's projections, Ga1's p orbital along the axis of Vzz holds 0.47 electrons, and the two across it 0.47 each on average; Ga2's p orbital along the axis of Vzz holds 0.48 electrons, and the two across it 0.47 each on average; Ga3's p orbital along the axis of Vzz holds 0.46 electrons, and the two across it 0.47 each on average. These counts move charge from anions to cations, so they compare only between sites with like neighbours, and to about 0.03 electron. In our tests an imbalance of under 0.2 electron followed the gradient poorly.", "The remaining notes are on the crystal's structure and ground state.", "At its size, the gap in r²SCAN is typically 20 to 40% too narrow, by our tests, and can be under half the real one."]}, "run_times": {"this_property": ["r²SCAN single point with electric field gradients (8 atoms, 576 k-points): 7 s on 4 vCPUs (AMD EPYC).", "r²SCAN single point (8 atoms, 576 k-points): 9 s on 4 vCPUs (AMD EPYC).", "Together these used 64 vCPU-seconds."]}}